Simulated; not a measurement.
{"formula": "Ba4Zr3O10", "space_group": "I4/mmm", "property": "point defect", "of": {"defect": "interstitial O"}, "method": {"name": "HSE06 supercell at one k-point, with the atoms held where r²SCAN left them after a search in PBEsol, and corrected for its size", "program": "VASP 6.6.1, with our DFT code for the band gap and the permittivities, and pydefect 0.10.1 for the correction", "known_error": "This sort of defect wasn't checked systematically, but donors' levels deeper than 0.1 eV were 0.3 eV from measured ones on average, and anion vacancies' 0.5 eV."}, "notes": ["Charges from +2 to −2 were calculated, in a supercell of 85 atoms whose images lie 9.4 Å apart. There, at one mean-value k-point, away from Γ, VASP relaxed 16 defect structures with PBEsol, and then, with r²SCAN, the best at each charge that the defect held. A relaxation stops, often at its first step in the second functional, once it is predicted to gain under 4 meV more in the first or 8 meV in the second, and that gain is counted. One that runs out of steps may have up to 50 meV left. The size correction (after Kumagai and Oba) uses a static permittivity of 28 to 47 by axis.", "Only its likeliest places were calculated, so a lower one may have been missed. Only the nearest neighbours are listed, so longer bonds may be left out.", "The remaining notes are on the crystal's structure and ground state.", "The gap in r²SCAN is typically 20 to 30% too narrow, by our tests."], "caution": "Some of these results are doubtful; see the notes after them.", "values": {"host_band_gap_eV": 4.69, "stable_charges": null, "transition_levels": [{"charges": "+2/0", "above_valence_band_eV": null, "below_conduction_band_eV": null}, {"charges": "0/-2", "above_valence_band_eV": 2.5, "below_conduction_band_eV": 2.18}]}, "structure": {"cell": {"a": 4.204, "c": 30.258}, "sites": [["Ba", "4e", 0, 0, 0.2963], ["Ba", "4e", 0, 0, 0.4311], ["Zr", "2a", 0, 0, 0], ["Zr", "4e", 0, 0, 0.1399], ["O", "4c", 0, 0.5, 0], ["O", "4e", 0, 0, 0.0695], ["O", "4e", 0, 0, 0.2089], ["O", "8g", 0, 0.5, 0.139]], "relaxed_in": "r²SCAN", "starting_structure": "a calculated one from the Alexandria database"}, "ground_state": {"method": "r²SCAN", "program": "our DFT code", "energy_above_hull_meV_per_atom": 0, "magnetic_order": "none"}, "notes_on_the_results": {"notes": ["VASP then ran HSE06 on four of the defect's structures and on the perfect cell, with the atoms held. Those are the states that were stable in r²SCAN or might become so, and the hybrid hasn't tested any other charge. The valence-band top is the perfect cell's highest level, moved by r²SCAN's step from its k-point to the true top, and the gap of 4.7 eV is HSE06's by our DFT code.", "As the Fermi level rises through the gap, the defect's charge seems to go from +2 to 0, then −2. (+2/0) isn't settled: at a charge of +1, its electron might trap itself in so polar a crystal, and no distortion that would trap it was calculated. Whatever that state's energy, the charges +2 and 0 cross 0.10 eV above the valence-band top and 4.58 eV below the conduction-band bottom. The charge of 0 may not be stable at all, since the state at a charge of +1 may lie lower. (0/−2) lies 2.50 eV above the valence-band top and 2.18 eV below the conduction-band bottom. It takes more than one electron at once (negative U), and there the charge −1 lies 0.54 eV higher.", "Counting from the valence-band top, the study from r²SCAN's energies, in the same gap, has (+2/0) unsettled at 0.10 eV; (0/−2) at 2.43 eV.", "At a charge of −2, it has 4 Ba at 2.45 Å and 4 O at 2.86 Å. At a charge of 0, it has 1 O at 1.48 Å, and one O atom has moved 0.7 Å away from it. At a charge of +2, it has 2 O at 1.50 Å.", "At a charge of +2, HSE06 leaves a force of 1.5 eV/Å, net of any in the perfect cell, on an atom, so that state might gain up to some tenths of an eV by relaxing.", "HSE06 often makes so wide a gap too narrow, by a few tenths of an eV or, in the widest, by over 2 eV, so levels may lie further from one edge or both than is given, and one just inside the true gap may be missed."]}, "run_times": {"this_property": ["Our DFT code, r²SCAN single point (17 atoms, 49 k-points): 16 s on 4 vCPUs (Intel Xeon Platinum 8124M).", "Our DFT code, HSE06 single point with band energies (17 atoms, 25 k-points, bands at 3 k-points): 31 s on 16 vCPUs (AMD EPYC).", "Our DFT code, r²SCAN single point with band energies (17 atoms, 81 k-points, bands at 4 k-points): 5 s on 16 vCPUs (AMD EPYC).", "Our DFT code, r²SCAN DFPT Γ-point phonons, permittivity and Born charges with their ground state (17 atoms, 49 k-points, further k-points of its own for the field's response): 30 s on 16 vCPUs (AMD EPYC).", "pydefect, finite-size charge corrections, 17 runs: 2 to 4 s each on 4 vCPUs, summing to 45 s.", "Its runs, timed or not, include those on the perfect crystal, and the semilocal search for the defect's structures."]}}